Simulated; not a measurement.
{"formula": "MgGaCrS4", "space_group": "Imma", "property": "band gap and magnetic moments under pressure", "method": {"name": "r²SCAN, from cells of slightly less and more volume with the shape and atoms relaxed, at 0 K", "program": "dft", "known_error": "In our tests of r²SCAN on nine mostly stiff crystals without moments, the gap's dE/d ln V was on average 1.0 eV from the measured one and its dE/dP 7 meV per GPa, though a soft crystal's error per GPa can be many times that, and those tests say nothing of a magnet's slopes."}, "notes": ["The remaining notes are on the crystal's structure and ground state.", "r²SCAN can choose the wrong magnetic order, or give one to a crystal that really has none."], "caution": "Some of these results are doubtful; see the notes after them.", "values": {"gap_slope_with_pressure_meV_per_GPa": -8.1, "gap_slope_with_log_volume_eV": 0.69, "least_direct_gap_slope_with_log_volume_eV": 0.61, "log_moment_slope_with_log_volume": 0.36, "hydrostatic_bulk_modulus_GPa": 85.0}, "structure": {"cell": {"a": 7.219, "b": 7.23, "c": 10.283}, "sites": [["Mg", "4e", 0, 0.25, 0.6262], ["Ga", "4c", 0.25, 0.25, 0.25], ["Cr", "4a", 0, 0, 0], ["S", "8h", 0, 0.0209, 0.2353], ["S", "8i", 0.2248, 0.25, 0.0103]], "relaxed_in": "r²SCAN", "starting_structure": "a calculated one from the Alexandria database"}, "ground_state": {"method": "r²SCAN", "program": "dft", "energy_above_hull_meV_per_atom": 60, "band_gap_eV": 1.63, "magnetic_order": "antiferromagnetic"}, "notes_on_the_results": {"notes": ["With 2% less and more volume (steps of 0.02 in ln V), and the shape and atoms relaxed, in the same magnetic order, the pressure changes by +1.77 and −1.63 GPa, which is a bulk modulus of 85.0 GPa. Each 1% of volume changes a by 0.35%, b by 0.35% and c by 0.30%.", "The r²SCAN gap changes by −15 meV when squeezed and by +12 meV when stretched, so dE/d ln V is 0.69 eV and dE/dP is −8.1 meV per GPa.", "The least direct gap changes by −13 meV when squeezed and by +11 meV when stretched, so its dE/d ln V is 0.61 eV and its dE/dP is −7.2 meV per GPa.", "The integral of the spin density's size, which is 0.50 μB per atom, changes by −0.70% when squeezed and by +0.72% when stretched, so d ln m/d ln V is 0.36.", "A slope of under 1 eV in the volume is within the method's error, so even its sign is unsure.", "The remaining notes are on the crystal's structure and ground state.", "Without a U, the gap in r²SCAN of a compound with moments on an open d shell can be several times too narrow."]}, "run_times": {"this_property": ["r²SCAN relaxation in a fixed cell, 6 runs (28 atoms, 72 k-points, spin-polarised): from 28 s (1 step) to 56 s (4 steps) on 16 vCPUs (Intel Xeon), summing to 4.1 min.", "r²SCAN single point with band energies, 3 runs (28 atoms, 72 k-points, bands at 34 k-points, spin-polarised): 30 to 52 s each on 16 vCPUs (Intel Xeon), summing to 2.1 min.", "Together these used 1.7 vCPU-hours."]}}